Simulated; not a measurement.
{"formula": "TcSe3O4", "space_group": "Pm", "property": "effective masses", "method": {"name": "r²SCAN+rVV10 without spin–orbit coupling or phonons, as the bare bands' conductivity masses, averaged over each edge's carriers at 300 K", "program": "The DFT code and BoltzTraP2 26.3.1"}, "notes": ["A carrier's mass is the harmonic mean over directions.", "The distance to the next band is the least at one k-point, among the states within 0.1 eV of the edge.", "Values are capped at 50 mₑ. A heavier mass is only rough, and the interpolation's noise can make it far too light.", "Coordinates of k are in the reciprocal axes of the conventional cell."], "caution": "Some of these results are doubtful; see the notes after them.", "values": {"electron_mass_mₑ": 0.66, "electron_masses_by_direction_mₑ": {"along b": 0.26, "along c": 1.5, "normal to the bc plane": "over 50"}, "electron_density_of_states_mass_mₑ": 2.3, "effective_density_of_conduction_states_at_300_K_per_cm3": 8.6e+19, "conduction_bottom_at": "zone-boundary point k = (0.5, 0.5, 0)", "distance_to_the_next_conduction_band_eV": 2.25, "hole_mass_mₑ": 1.4, "hole_masses_by_direction_mₑ": {"along c": 0.73, "along b": 1.3, "normal to the bc plane": 40}, "hole_density_of_states_mass_mₑ": 2.4, "effective_density_of_valence_states_at_300_K_per_cm3": 9.2e+19, "valence_top_at": "zone-boundary point k = (0.5, 0, 0)", "distance_to_the_next_valence_band_eV": 0.58}, "structure": {"cell": {"a": 7.297, "b": 7.266, "c": 6.23, "beta": 98.39}, "sites": [["Tc", "1a", 0, 0, 0], ["Tc", "1b", 0.176, 0.5, 0.8181], ["Se", "1a", 0.4352, 0, 0.6803], ["Se", "1b", 0.7137, 0.5, 0.1378], ["Se", "2c", 0.5128, 0.2655, 0.2282], ["Se", "2c", 0.6584, 0.2021, 0.5748], ["O", "1a", 0.2005, 0, 0.1806], ["O", "1a", 1.048, 0, 0.7403], ["O", "1b", 0.1414, 0.5, 1.0821], ["O", "1b", 0.9684, 0.5, 0.6511], ["O", "2c", 0.306, 0.308, 0.7776], ["O", "2c", 0.8681, 0.192, 0.0312]], "relaxed_in": "r²SCAN+rVV10", "starting_structure": "a calculated one from the Alexandria database"}, "ground_state": {"method": "r²SCAN+rVV10", "program": "dft", "energy_above_hull_meV_per_atom": 164, "magnetic_order": "none"}, "notes_on_the_results": {"notes": ["Electrons, whose edge lies at the zone-boundary point k = (0.5, 0.5, 0): 0.26 mₑ along b, 1.47 along c and 1300 normal to the bc plane, with a harmonic mean of 0.66. Their density-of-states mass, with all bands and valleys, is 2.27 mₑ. At the edge's own wavevector, the next band lies 2.42 eV higher. Among the states within 0.1 eV of the edge, that vertical distance falls to about 2.25 eV.", "HSE06 puts the conduction bottom at zone-boundary point k = (0, 0.5, 0), so the electrons' masses may differ from these.", "The gap of these bands, 0.13 eV, is well under HSE06's with spin–orbit coupling, 0.52, so a light band's mass is probably too light.", "The remaining notes are on the crystal's structure and ground state.", "The crystal's relaxation moved far from the starting structure.", "Started from a learned potential's guess instead, DFT relaxes the crystal into another form, with space group Pm and 19.91 Å³ per atom, which is 8 meV per atom lower, and which the energy above the hull doesn't count.", "In r²SCAN+rVV10, a gap as narrow as this crystal's is often half the real one, or less."], "on_the_method": {"known_error": "These bands' gap is far from HSE06's, which our tests don't cover, and a light band's mass can then be off by a factor of two or more."}}, "run_times": {"this_property": ["r²SCAN+rVV10 single point with band energies, 6 runs (16 atoms, 72 k-points): from 15 s (bands at 53 k-points) to 81 s (bands at 254 k-points) on 16 vCPUs (Intel Xeon), summing to 4.5 min.", "BoltzTraP2, band interpolation and Boltzmann transport (16 atoms, 3 bands, 812 irreducible k-points): 31 s on 4 vCPUs (AMD EPYC).", "Together these used 75 vCPU-minutes."]}}